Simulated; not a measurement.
{"formula": "Ta3Nb2Au", "space_group": "P4/mmm", "property": "optical response and colour of a metal", "method": {"name": "r²SCAN", "program": "dft", "known_error": "In our tests on 21 metals, its reflectance near 633 nm missed the measured one by 4 percentage points in the median, but by 19 to 28 in copper, TiN and AuAl₂, and in an earlier test by 38 in VN."}, "notes": ["The spectrum is that of independent particles, without local fields or spin–orbit coupling. The free electrons' damping isn't calculated, but taken as 0.1 eV. The transitions between bands are smeared by 0.1 eV, and their lifetimes, which would smooth peaks and dips, are left out.", "A reflectance is a flat surface's at normal incidence, and the colour is that of its mirror reflection in daylight. They and ε are means over polarisations. The film is free-standing and has that mean ε, and the sunlight is AM1.5G. The sphere is far smaller than the wavelength, and a value for a range is a mean over photon energy.", "The lowest plasmon is taken as the first energy at which ε₁ rises through zero with an ε₂ under 2, or under 5 if that zero is sharp. The strongest peak of energy loss can lie far higher. Over 8 eV ε₁ often grazes zero, so the plasmon can be many eV wide, and another zero could have counted. Its energy hasn't been tested against measurement."], "values": {"unscreened_plasma_energy_of_free_electrons_eV": 5.26, "least_unscreened_plasma_energy_over_polarisations_eV": 3.89, "polarisation_of_plasmon_and_onset": "across c", "lowest_plasmon_eV": 20.17, "interband_onset_eV": null, "reflectance_percent": {"450 nm": 51, "550 nm": 51, "633 nm": 60, "650 nm": 63}, "permittivity_at_633_nm": {"ε1": -6.9, "ε2": 16}, "interband_ε2": {"0.5 eV": 123, "0.75 eV": 76, "1 eV": 47, "1.25 eV": 34, "1.5 eV": 26, "2 eV": 16, "3 eV": 16, "5 eV": 16}, "plasmonic_quality_−ε1/ε2_at_633_nm": 0.42, "colour_CIELAB": {"L*": 78, "a*": 4, "b*": 2, "C*": 5}, "sunlight_absorbed_by_an_opaque_piece_percent": 35, "daylight_through_a_10_nm_film_percent": 27, "width_of_hyperbolic_range_eV": 0.0, "absorption_of_a_small_sphere_in_water_um2_per_um3": {"400 to 700 nm": 15, "700 to 1350 nm": 3.9}, "mean_interband_ε2_from_800_to_2500_nm": 56}, "structure": {"cell": {"a": 3.354, "c": 9.531}, "sites": [["Ta", "1a", 0, 0, 0], ["Ta", "2g", 0, 0, 0.3289], ["Nb", "2h", 0.5, 0.5, 0.171], ["Au", "1d", 0.5, 0.5, 0.5]], "relaxed_in": "r²SCAN", "starting_structure": "a calculated one from the Alexandria database"}, "ground_state": {"method": "r²SCAN", "program": "dft", "energy_above_hull_meV_per_atom": 63, "magnetic_order": "none"}, "notes_on_the_results": {"notes": ["The free electrons' plasma energy is 5.26 eV (5.8 across c and 3.9 along c). The plasmon is given for light polarised across c, where the crystal conducts best. That polarisation's ε₁ first rises through zero at 2.16 eV, but with an ε₂ of 15 that is too damped to count as a plasmon. The lowest zero that is sharp, or has little loss, is the plasmon at 20.17 eV.", "For light polarised across c, the ε₂ of the transitions between bands is already over 1 at 0.3 eV, the lowest energy that is looked at, so no onset is given. A clear window, in which it stays under 1 just above the plasmon, is looked for only where the plasmon lies under 5 eV.", "At 633 nm, depending on the polarisation, it reflects 59% across c and 62% along c, a contrast of 3 points.", "The absorption of a small sphere of it in water has no strong, clear peak between 0.5 and 5 eV, but rises to 34 μm² per μm³ by 5 eV. The sphere's plasmon needs ε₁ near −3.5 and a small ε₂.", "From 2.16 eV to 2.60 eV, ε₁ is negative for one polarisation and positive for another, and that is the widest of several such stretches. But to count as hyperbolic it has to be larger in size than ε₂ in both, and no such range is 0.05 eV wide. Within that stretch it comes nearest at 2.40 eV, where ε is 1.6 + 18i across c and −2.0 + 16i along c."]}, "run_times": {"this_property": ["r²SCAN single point with independent-particle optics (6 atoms, 588 k-points, 147-point k-mesh for the optics, 102 bands, k·p interpolation between the k-points): 53 s on 4 vCPUs (AMD EPYC)."]}}